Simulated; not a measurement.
{"formula": "CdCl2", "space_group": "R-3m", "property": "the electronic and static permittivities, Born charges and optical vibrations at Γ", "method": {"name": "the dielectric response, starting from the crystal as relaxed in r²SCAN0", "program": "our DFT code", "run_in": "r²SCAN0", "as_run": ["Our DFT code calculated the response to a field and the vibrations at Γ by perturbation theory in r²SCAN0, for the relaxed crystal."], "by_quantity": ["birefringence: r²SCAN0, of the electrons alone, at long wavelengths; in size", "refractive index: r²SCAN0, of the electrons alone, at long wavelengths"], "in_general": "Perturbation theory gives the electronic permittivity and, except in most magnets, the Born charges. Where it can't take the ground state's functional, another stands in. Harmonic vibrations give the ions' part. Against measurements, r²SCAN's electronic permittivity was typically 5% off (HSE06's 2%), at worst 31% high or 66% low, and the top frequency 3%. Across 120 crystals, r²SCAN's static permittivity was typically 4% off below 20, and 21% above. Our DFT code gives the electrons' response and force constants. A repeat uses VASP. Our own scripts take slopes where runs give only forces or Berry phases, impose symmetry and sum rules, find the modes, and apply Gonze and Lee's formulas."}, "notes": ["Our DFT code calculated the response to a field and the vibrations at Γ by perturbation theory in r²SCAN0, for the relaxed crystal."], "values": {"electronic_permittivity": 2.94, "static_permittivity": 6.0, "refractive_index": 1.715, "birefringence": 0.161, "lowest_optical_vibration_at_Γ_in_cm⁻¹": 133, "highest_vibration_at_Γ_without_the_longitudinal_shift_in_cm⁻¹": 227, "highest_vibration_at_Γ_with_the_longitudinal_shift_in_cm⁻¹": 239}, "structure": {"cell": {"a": 3.857, "c": 18.327}, "sites": [["Cd", "3a", 0, 0, 0], ["Cl", "6c", 0, 0, 0.2561]], "relaxed_in": "r²SCAN0", "starting_structure": "a measured one from the Crystallography Open Database"}, "notes_on_the_results": {"notes": ["Electronic permittivity ε∞, with the ions held: 3.12 in the plane of a and b and 2.58 along c, with a mean of 2.94. Well below the gap and above the vibrations, the mean gives a refractive index of 1.715, and the birefringence is 0.161, with the lower index for a field along c.", "Born charges in e, as means over directions: Cd +2.27 (principal values +1.53, +2.64 and +2.64), Cl −1.14 (principal values −1.32, −1.32 and −0.77).", "Static permittivity, with the ions free and the cell held: 7.31 in the plane of a and b and 3.35 along c, with a mean of 5.99. Of the 3.05 that the ions add to the mean, 2.79 comes from the vibration at 155 cm⁻¹ (kinetic energy 61% Cl and 39% Cd) and 0.26 from that at 209 cm⁻¹ (61% Cl and 39% Cd). The polar vibrations' mean frequency, weighted by what each adds and taken over inverse squares, is 158 cm⁻¹.", "Optical vibrations at Γ, without the longitudinal shift, in cm⁻¹: 133 (×2), 155* (×2), 209*, 227. Those marked * are infrared-active. The lowest one's kinetic energy is 100% Cl, and the highest one's 100% Cl. With the field that a long polar wave brings, the highest frequency in any direction is 239 cm⁻¹, and that vibration's kinetic energy is 61% Cl and 39% Cd."]}, "run_times": {"this_calculation": ["Our DFT code, r²SCAN0 DFPT Γ-point phonons with their ground state (3 atoms, 108 k-points): 94 s on 16 vCPUs (AMD EPYC).", "Our DFT code, r²SCAN0 single point (3 atoms, 32 k-points): 7 s on 16 vCPUs (AMD EPYC).", "Our DFT code, r²SCAN0 DFPT permittivity and Born charges with their ground state, 2 runs (3 atoms): 12 s (32 k-points) and 35 s (108 k-points) on 16 vCPUs (AMD EPYC).", "Together these used 39 vCPU-minutes."]}}